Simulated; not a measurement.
{"property": "how strain changes a point defect's energies", "host": "hcp Ti", "formula": "Ti", "defect": "a vacancy of Ti", "symbol": "v_Ti", "method": "Plane-wave PAW DFT, in a supercell of 96 sites with 6×6×4 k-points, Methfessel–Paxton smearing of 0.2 eV and the defect's own symmetry, at 0 K and without vibrations, dispersion or spin–orbit coupling. It started on that site and was rattled and relaxed, and no other site was searched. PBEsol relaxed the atoms to 0.005 eV/Å without strain, and to 0.01 at each strain of the series. r²SCAN and RPBE each moved the atoms again, without strain. Each method has its own lattice and elastic constants, and its cutoff's middle is 390 eV in PBEsol, 450 eV in r²SCAN and 390 eV in RPBE. Each relaxed cell was searched for lower electronic states of that symmetry. A strained one starts from the unstrained structure and magnetic order, so another form may come lower under strain. Dipoles come from the stress less the perfect supercell's, averaged over the defect's own symmetry.", "known_error": "On about 4×4×4 k-points the main method (PBEsol, or RPBE in Fe, Co and Ni) missed 63 measured volumes of solutes and vacancies in elemental metals by just over 25% of their mean size on average, with every clear sign right, which narrowly fails a mark that was set beforehand. It was worst in iron and for both vacancies that were checked, whose contractions came out about twice the measured ones. No compound was checked. The series' departures from straight lines depend on the k-mesh, and are unsure.", "definitions": "Strain and stress are positive in tension. The conventional cell's a lies along x and its b in the plane of x and y, and tensors are listed as xx, yy, zz, yz, xz and xy. The elastic dipole is minus the formation energy's slope in the strain, with the atoms' chemical potentials fixed. The relaxation volume is that energy's slope in the pressure, where 1 Å³ is 6.24 meV/GPa. It's the crystal's change of volume at a fixed number of sites. An atom's listed neighbours are only its nearest, and may leave out bonds that are over about a tenth longer. So these volumes and the series leave out the new site that a vacancy's atom may take elsewhere, which its formation volume and enthalpy would include. Under biaxial strain the crystal is a film on the named plane with a free face, and under uniaxial stress a bar along the named direction with free sides, both by linear elasticity.", "notes": ["In this host the slopes under biaxial strain or uniaxial stress may depend on the k-mesh. In three of eight repeats on a finer k-mesh in non-cubic metals, a single defect's slope under biaxial strain or uniaxial stress moved by 12 to 17%, while its volume held."], "host_crystal": {"space_group": "P6_3/mmc", "a_b_c_Å": {"PBEsol": [2.901, 2.901, 4.589], "r²SCAN": [2.935, 2.935, 4.637], "RPBE": [2.967, 2.967, 4.695]}, "volume_per_atom_Å3": {"PBEsol": 16.72, "r²SCAN": 17.3, "RPBE": 17.89}, "bulk_modulus_GPa": {"PBEsol": 120, "r²SCAN": 118, "RPBE": 106}, "elastic_constants_in_PBEsol_GPa": {"C11": 178, "C12": 95, "C13": 82, "C33": 201, "C44": 41, "C66": 41}}, "structure_in_PBEsol": {"point_group_within_0.04_Å": "-6m2", "in_words": "A site of Ti, which in the perfect crystal has 12 neighbours at a mean 2.87 Å, is empty, with 12 Ti at 2.80 to 2.90 Å from its middle.", "nearest_atoms_Å": ["Ti 1.44 -0.83 2.25", "Ti 1.44 -0.83 -2.25", "Ti 0.00 1.67 2.25", "Ti -1.44 -0.83 2.25", "Ti 0.00 1.67 -2.25", "Ti -1.44 -0.83 -2.25", "Ti -1.49 2.48 0.00", "Ti -2.90 0.05 0.00", "Ti 1.41 -2.53 0.00", "Ti 2.90 0.05 0.00", "Ti -1.41 -2.53 0.00", "Ti 1.49 2.48 0.00"]}, "elastic_dipole_eV": {"PBEsol": [-4.5, -4.5, -6.5, 0.0, 0.0, 0.0], "r²SCAN": [-4.0, -4.0, -6.5, 0.0, 0.0, 0.0], "RPBE": [-3.8, -3.8, -5.4, 0.0, 0.0, 0.0]}, "relaxation_volume_Å3": {"PBEsol": -6.9, "r²SCAN": -6.6, "RPBE": -6.5}, "slopes_of_the_formation_energy": {"meV_per_%_of_biaxial_strain": {"(0 0 1)": {"PBEsol": 36, "r²SCAN": 31, "RPBE": 35}}, "meV_per_%_of_strain_under_uniaxial_stress": {"[1 0 0]": {"PBEsol": 10, "r²SCAN": 10, "RPBE": 11}}}, "agreement_of_the_methods": "Each of the defect's volumes and slopes has 3 methods. Of the 3 that aren't close to zero, they agree on every sign, and their range is a median 9% of the largest size.", "series_in_PBEsol": {"hydrostatic_pressure": {"volume_change_%": [-1.5, 0.0, 1.5], "pressure_GPa": [1.85, 0.0, -1.74], "defect": {"change_in_formation_energy_meV": [-81, 0, 72], "mean_distance_from_an_empty_site_of_Ti_to_its_neighbours_Å": [2.829, 2.848, 2.867]}}, "biaxial_strain_on_(0 0 1)": {"strain_%": [-2.0, -1.0, 0.0, 1.0, 2.0], "stress_GPa": [-4.26, -2.1, 0.0, 2.02, 3.93], "volume_change_per_unit_strain": 1.18, "defect": {"change_in_formation_energy_meV": [-105, -44, 0, 27, 33], "mean_distance_from_an_empty_site_of_Ti_to_its_neighbours_Å": [2.825, 2.837, 2.848, 2.859, 2.869]}}, "uniaxial_stress_along_[1 0 0]": {"strain_%": [-1.0, 0.0, 1.0], "stress_GPa": [-1.24, 0.0, 1.11], "volume_change_per_unit_strain": 0.34, "defect": {"change_in_formation_energy_meV": [-8, 0, 13], "mean_distance_from_an_empty_site_of_Ti_to_its_neighbours_Å": [2.845, 2.848, 2.851]}}}, "run_times": ["PBEsol relaxation, in the DFT code (95 atoms): 31 s on 32 vCPUs (AMD EPYC).", "PBEsol relaxation and search for lower states of the perfect supercell, in the DFT code (96 atoms): 93 s on 32 vCPUs (AMD EPYC).", "PBEsol relaxation and search for lower states, in the DFT code (95 atoms): 198 s on 32 vCPUs (AMD EPYC).", "PBEsol relaxations and searches for lower states under strain of the perfect supercell, in the DFT code, 3 runs (96 atoms): 123 to 207 s each on 32 vCPUs (AMD EPYC).", "PBEsol relaxations and searches for lower states under strain, in the DFT code, 3 runs (95 atoms): 358 to 712 s each on 32 vCPUs (AMD EPYC).", "r²SCAN relaxation and search for lower states of the perfect supercell, in the DFT code (96 atoms): 90 s on 32 vCPUs (AMD EPYC).", "r²SCAN relaxation and search for lower states, in the DFT code (95 atoms): 408 s on 32 vCPUs (AMD EPYC).", "RPBE relaxation and search for lower states of the perfect supercell, in the DFT code (96 atoms): 54 s on 32 vCPUs (AMD EPYC).", "RPBE relaxation and search for lower states, in the DFT code (95 atoms): 286 s on 32 vCPUs (AMD EPYC)."]}